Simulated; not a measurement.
{"title": "On CuCl₂(001), one Cu atom takes 1 NH₃", "sort": "ligand addition", "process": "A model of a step in thermal atomic layer etching. Materials and reagents are varied systematically, so this pair needn't be a known or workable etch.", "surface": "CuCl₂(001). The reacting atom is one of the top Cu atoms, chosen for its low coordination. It starts with 4 Cl as neighbours, of which no Cl is terminal.", "notation": "Each energy is that of its equation's right side less the left, so it's negative where energy is released. What isn't in square brackets is a gas.", "series": [{"series": "On chlorides, heavier halides and chlorinated surfaces, a metal atom takes 1 NH₃", "what_changes": "the surface", "here": "CuCl₂(001)"}, {"series": "On CuCl₂(001), one Cu atom takes 1 of a neutral base", "what_changes": "the ligand", "here": "NH₃"}, {"series": "On CuCl₂(001), one Cu atom takes one NH₃ after another", "what_changes": "their number", "here": 1}], "method": {"slab": "The slab was cut from the crystal, at r²SCAN+rVV10's lattice, as a stoichiometric and nonpolar one whose ending the learned potential PET-MAD chose. Both its sides were relaxed in r²SCAN+rVV10 before its lowest atoms were held. Its ions start in high spin, all parallel. The searches for lower electronic states keep that order, and no Hubbard U is used. For this record DFT relaxed all but the 30 held atoms of the slab's 90 (Cu₃₀Cl₆₀), in a periodic cell of 13.04 by 13.04 Å at 101° (1.67 nm²) that is 27.5 Å high.", "dft": "Plane-wave PAW DFT in our DFT code, with a cutoff of 570 eV (around which the plane waves fade out), the Γ point alone, Gaussian smearing of 0.02 eV and a dipole correction. Each gas is one molecule in a box, at the same cutoff. Structures were converged on r²SCAN+rVV10's own forces, to 0.03 eV/Å unless a doubt says otherwise, by our optimiser, in which a learned potential only chooses the next point. Each energy is then a single point with a search for lower electronic states, magnetic ones included. The values in HSE06-D3(BJ), rev-vdW-DF2 and RPBE are such single points on r²SCAN+rVV10's structures, and not those methods' own minima or saddles. RPBE has no dispersion term, so can put a state that dispersion binds, as it does a large adsorbed molecule, far too high.", "search": "Each changed surface was searched with the potential PET-MAD-S 1.6, learned from r²SCAN without spin, with D3(BJ) added, in 144 to 480 relaxations from random starts, short hot dynamics, ligands placed anew and hops of anions. The lowest forms were then annealed and ranked again by a second learned potential, for further starts. Only forms in which every ligand is whole and bonded to the reacting atom, and no other metal atom has moved by over 1.6 Å, were counted. Those counts include a deeper search, from new starts and with more moves of anions, for the surface without its Cu atom and 2 Cl. The vacancy was also searched without the limit on moves, which gained 0.1 eV at most. Molecules' shapes and spins were searched with the learned potential OrbMol-v2. DFT relaxed the lowest one or few of each, and its own lowest is given. A lower form may exist.", "crystal": "The bulk crystal is CuCl₂ in the space group C2/m, relaxed in r²SCAN+rVV10, with a 7×7×4 mesh of k-points. It starts as a ferromagnet, and its largest moment in μB ends at 0.7 in HSE06-D3(BJ), 0.5 in RPBE, 0.5 in rev-vdW-DF2 and 0.6 in r²SCAN+rVV10."}, "known_errors": ["This sort of step hasn't been checked against measurements on surfaces.", "A search with twice the effort and another seed led DFT to a form of one of the changed surfaces over 0.1 eV lower in 11 of 46 repeated cases (by up to 1.33 eV). Those repeats were made without any deeper search. On halides, slabs with 1.5 to 2.1 times the atoms changed 12 cases' energies by 0.076 eV on average (2.1% of their mean size), and by at most 0.22. VASP, on the same structures and where it found the same total moments, changed 26 cases' energies by 0.035 eV on average (1.3% of their mean size), and by at most 0.18. A finer k-mesh changed 24 cases' energies by 0.007 eV on average (0.2% of their mean size), and by at most 0.08.", "With two or more ligands on the atom, one search alone can miss a far lower form. ", "Molecules and crystals passed our check of the changes between like cases, against measured or tabulated enthalpies, which include the vibrations that these energies lack. r²SCAN+rVV10's mean errors, with their shares of the enthalpies' mean size, were 0.17 eV (5%) for 19 sublimations of halides, 0.10 eV (9%) for 13 gaseous dimers and adducts, 0.31 eV (33%) for 9 gas reactions that each exchange two to four F for Cl (half of it from InF₃ alone) and 0.33 eV (35%) for 4 reactions that form gaseous acetylacetonates. In the first two groups its values mostly lie above the enthalpies. On r²SCAN+rVV10's structures the four shares were 4, 8, 50 and 52% in HSE06-D3(BJ); 11, 10, 39 and 46% in rev-vdW-DF2; 43, 42, 41 and 53% in RPBE; 4, 5, 35 and 24% in ωB97M-V.", "Energies are electronic ones, extrapolated to no smearing, with no zero-point, thermal or entropy terms and no spin–orbit coupling. They hold for this slab and coverage, and the slab's size wasn't varied for this case.", "These are differences between minima. No barrier was calculated, nor any decomposition of the ligands, and each gas is the one written molecule, though some would condense or form larger ones."], "values": [{"quantity": "energy to take up the last ligand", "definition": "[the starting surface] + NH₃ → [the surface with 1 NH₃ on its Cu atom]", "eV": {"r²SCAN+rVV10": -0.19, "HSE06-D3(BJ)": -0.09, "rev-vdW-DF2": -0.17, "RPBE": 0.13}, "agreement": "The 3 methods with dispersion agree on the sign, and span 0.10 eV, or 53% of r²SCAN+rVV10's value. RPBE, without dispersion, has the opposite sign to r²SCAN+rVV10."}, {"quantity": "energy for the atom to leave with its ligands", "definition": "[the surface with 1 NH₃ on its Cu atom] → [the surface without its Cu atom and 2 Cl] + CuCl₂(NH₃)", "eV": {"r²SCAN+rVV10": 2.41, "HSE06-D3(BJ)": 2.42, "rev-vdW-DF2": 1.9, "RPBE": 0.28}, "agreement": "The 3 methods with dispersion agree on the sign, and span 0.52 eV, or 22% of r²SCAN+rVV10's value. RPBE, without dispersion, has the same sign as r²SCAN+rVV10."}, {"quantity": "energy for the atom to leave as its plain halide", "definition": "[the starting surface] → [the surface without its Cu atom and 2 Cl] + CuCl₂", "eV": {"r²SCAN+rVV10": 3.57, "HSE06-D3(BJ)": 3.71, "rev-vdW-DF2": 2.79, "RPBE": 1.26}, "agreement": "The 3 methods with dispersion agree on the sign, and span 0.92 eV, or 26% of r²SCAN+rVV10's value. RPBE, without dispersion, has the same sign as r²SCAN+rVV10."}, {"quantity": "energy of the whole removal from this site", "definition": "[the starting surface] + NH₃ → [the surface without its Cu atom and 2 Cl] + CuCl₂(NH₃)", "eV": {"r²SCAN+rVV10": 2.22, "HSE06-D3(BJ)": 2.32, "rev-vdW-DF2": 1.73, "RPBE": 0.41}, "agreement": "The 3 methods with dispersion agree on the sign, and span 0.59 eV, or 27% of r²SCAN+rVV10's value. RPBE, without dispersion, has the same sign as r²SCAN+rVV10."}, {"quantity": "energy of the whole removal from the bulk crystal", "definition": "[one Cu atom's share of the bulk crystal] + NH₃ → CuCl₂(NH₃)", "eV": {"r²SCAN+rVV10": 0.67, "HSE06-D3(BJ)": 0.73, "rev-vdW-DF2": 0.5, "RPBE": -0.32}, "agreement": "The 3 methods with dispersion agree on the sign, and span 0.23 eV, or 34% of r²SCAN+rVV10's value. RPBE, without dispersion, has the opposite sign to r²SCAN+rVV10."}], "notes": ["In 4 of the slabs the program warned of a lower magnetic state than the order that is kept.", "In RPBE and rev-vdW-DF2 a slab has next to no gap where r²SCAN+rVV10 gives it one, so those values are less sure.", "HSE06-D3(BJ)'s values are less sure, since the program warned of the surface without its Cu atom and 2 Cl (lower energy magnetic state).", "rev-vdW-DF2's values are less sure, since the program warned of the starting surface, the surface with 1 NH₃ on its Cu atom, the surface without its Cu atom and 2 Cl and CuCl₂ (lower energy magnetic state, fractionally occupied shell).", "RPBE's values are less sure, since the program warned of the starting surface, the surface with 1 NH₃ on its Cu atom, the surface without its Cu atom and 2 Cl and CuCl₂ (lower energy magnetic state, changed orbitals)."], "states": {"about": "All of these are r²SCAN+rVV10's, unless a key names another method. An atom's number is its place in the cell, and a bonded neighbour is any atom within about 1.3 times the sum of the covalent radii. Atoms' moments are Hirshfeld's. A slab's gap and edges are those of the whole thin slab at its k-points, surface states and underside included, so they aren't the material's own. Where a molecule has no bound empty level, its LUMO is a state of its box. The dipole is the whole cell's, and is positive where its positive end is on top. Numbers differ from state to state. Positions are those of the reacting atom, its ligands and their bonded neighbours, or of the atoms around a vacancy, with the vacuum along +z.", "each": [{"state": "the starting surface", "formula": "Cu₃₀Cl₆₀", "bonded_neighbours_Å": {"Cu22": "Cl46 2.28, Cl54 2.28, Cl73 2.28, Cl81 2.28"}, "bonds_that_tie_it_to_the_surface_Å": {"Cu22": [2.28, 2.28, 2.28, 2.28]}, "bader_charges_e": {"Cu22": 1.01}, "moments_muB": {"cell": 30.0, "Cu22": 0.58, "sizes on the other Cu": "0.58 to 0.58"}, "gap_eV": {"r²SCAN+rVV10": 0.87, "HSE06-D3(BJ)": 2.53}, "band_edges_from_the_vacuum_eV": {"r²SCAN+rVV10": {"highest_filled": -7.12, "lowest_empty": -6.25}, "HSE06-D3(BJ)": {"highest_filled": -7.99, "lowest_empty": -5.46}}, "dipole_e_Å": 0.0, "positions_Å": "Cu22 5.84 7.99 13.11; Cl46 7.50 8.77 11.75; Cl54 5.40 6.21 11.75; Cl73 6.27 9.77 14.47; Cl81 4.18 7.21 14.47"}, {"state": "the surface with 1 NH₃ on its Cu atom", "formula": "Cu₃₀NH₃Cl₆₀", "other_starts_relaxed_by_dft_lie_higher_by_eV": [0.0, 0.0, 1.14], "bonded_neighbours_Å": {"Cu22": "N91 2.01, Cl81 2.29, Cl54 2.30, Cl55 2.36, Cl73 2.47"}, "bonds_that_tie_it_to_the_surface_Å": {"Cu22": [2.29, 2.3, 2.36, 2.47]}, "ligands'_bonds_to_metal_atoms_Å": ["NH₃: N91–Cu22 2.01"], "rise_from_its_starting_place_Å": 1.45, "bader_charges_e": {"Cu22": 1.03, "N91": -1.06, "sum over the ligands": 0.2}, "moments_muB": {"cell": 30.0, "Cu22": 0.6, "sizes on the other Cu": "0.57 to 0.60"}, "gap_eV": {"r²SCAN+rVV10": 0.63, "HSE06-D3(BJ)": 2.3}, "band_edges_from_the_vacuum_eV": {"r²SCAN+rVV10": {"highest_filled": -6.15, "lowest_empty": -5.52}, "HSE06-D3(BJ)": {"highest_filled": -7.0, "lowest_empty": -4.7}}, "dipole_e_Å": 0.91, "positions_Å": "Cu22 5.87 7.37 14.56; Cl54 5.37 6.49 12.50; Cl55 7.96 6.28 14.59; Cl73 6.20 9.80 14.32; Cl81 3.64 7.18 15.02; N91 6.19 7.74 16.51; H92 6.11 6.90 17.07; H93 5.50 8.42 16.83; H94 7.11 8.14 16.64"}, {"state": "NH₃", "formula": "NH₃", "bader_charges_e": {"N1": -1.05}}, {"state": "the surface without its Cu atom and 2 Cl", "formula": "Cu₂₉Cl₅₈", "other_starts_relaxed_by_dft_lie_higher_by_eV": [0.18, 0.59], "bonded_neighbours_Å": {"Cl53": "Cu24 2.13, Cu10 2.65", "Cl45": "Cu18 2.13, Cu6 2.65", "Cu24": "Cl53 2.13, Cl84 2.23, Cl61 2.26, Cl81 2.55", "Cu18": "Cl45 2.13, Cl69 2.23, Cl39 2.26, Cl70 2.55", "Cu10": "Cl54 2.27, Cl51 2.28, Cl62 2.29, Cl59 2.32, Cl53 2.65", "Cu6": "Cl54 2.27, Cl51 2.28, Cl46 2.29, Cl43 2.32, Cl45 2.65"}, "moments_muB": {"cell": 29.0, "sizes on the other Cu": "0.57 to 0.59"}, "gap_eV": {"r²SCAN+rVV10": 0.5, "HSE06-D3(BJ)": 2.05}, "dipole_e_Å": 0.07, "positions_Å": "Cu6 9.26 7.32 13.03; Cu10 7.19 4.78 13.03; Cu18 7.91 10.75 12.78; Cu24 3.55 5.42 12.78; Cl45 7.45 8.87 11.88; Cl53 5.30 6.25 11.88"}, {"state": "CuCl₂(NH₃)", "formula": "CuNH₃Cl₂", "bonded_neighbours_Å": {"Cu1": "N4 1.97, Cl3 2.10, Cl2 2.10"}, "bader_charges_e": {"Cu1": 0.96, "Cl2": -0.59, "Cl3": -0.59, "N4": -1.06}, "moments_muB": {"molecule": 1.0, "Cu1": 0.62, "Cl2": 0.12, "Cl3": 0.12, "N4": 0.11}, "homo_lumo_gap_eV": {"r²SCAN+rVV10": 1.31, "HSE06-D3(BJ)": 3.09}, "positions_Å": "Cu1 7.90 7.91 6.97; Cl2 9.69 8.97 6.65; Cl3 6.32 6.60 6.52; N4 7.43 8.49 8.79; H5 7.82 9.41 8.98; H6 7.80 7.84 9.47; H7 6.42 8.52 8.90"}, {"state": "CuCl₂", "formula": "CuCl₂", "bonded_neighbours_Å": {"Cu1": "Cl2 2.03, Cl3 2.03"}, "bader_charges_e": {"Cu1": 0.87, "Cl3": -0.43}, "moments_muB": {"molecule": 1.0, "Cu1": 0.49, "Cl2": 0.26, "Cl3": 0.26}}]}, "run_times": ["r²SCAN+rVV10 relaxation in our DFT code, with the learned potential PET-MAD choosing the steps, 12 runs (87 to 94 atoms): 189 to 874 s each on 16 vCPUs (AMD EPYC, Intel Xeon).", "r²SCAN+rVV10 single point in our DFT code, with a search for lower electronic states, 12 runs (87 to 94 atoms): 120 to 366 s each on 16 vCPUs (AMD EPYC, Intel Xeon).", "search for low forms with the learned potential PET-MAD and D3(BJ), 5 runs (87 to 94 atoms): 561 to 1,837 s each on 16 vCPUs (AMD EPYC, Intel Xeon).", "search for low forms with the learned potential PET-MAD and D3(BJ) (90 atoms): 885 s on 32 vCPUs (Intel Xeon).", "rev-vdW-DF2 single point in our DFT code, with a search for lower electronic states, 4 runs (87 to 94 atoms): 92 to 298 s each on 16 vCPUs (AMD EPYC, Intel Xeon).", "RPBE single point in our DFT code, with a search for lower electronic states, 4 runs (87 to 94 atoms): 75 to 135 s each on 16 vCPUs (AMD EPYC).", "HSE06-D3(BJ) single point in our DFT code, with a search for lower electronic states, 4 runs (87 to 94 atoms): 19 to 24 s each on one H200.", "anneals by molecular dynamics, and relaxations with a learned potential, and not DFT, 3 runs (87 to 94 atoms): 73 to 106 s each on one shared H100.", "search for a molecule's low forms with the learned potential OrbMol-v2, 3 runs (3 to 7 atoms): 11 to 19 s each on 8 vCPUs (AMD EPYC).", "r²SCAN+rVV10 relaxation of a molecule in our DFT code, with the learned potential OrbMol-v2 choosing the steps, 3 runs (3 to 7 atoms): 15 to 135 s each on 16 vCPUs (AMD EPYC).", "r²SCAN+rVV10 single point of a molecule in our DFT code, with a search for lower electronic states, 3 runs (3 to 7 atoms): 36 to 78 s each on 8 vCPUs (AMD EPYC).", "rev-vdW-DF2 single point of a molecule in our DFT code, with a search for lower electronic states, 3 runs (3 to 7 atoms): 23 to 66 s each on 8 vCPUs (AMD EPYC, Intel Xeon).", "RPBE single point of a molecule in our DFT code, with a search for lower electronic states, 3 runs (3 to 7 atoms): 12 to 74 s each on 8 vCPUs (AMD EPYC).", "HSE06-D3(BJ) single point of a molecule in our DFT code, with a search for lower electronic states (4 atoms): 23 s on 8 vCPUs (AMD EPYC).", "ωB97M-V single point of a molecule in our DFT code, with a search for lower electronic states (4 atoms): 68 s on 8 vCPUs (AMD EPYC).", "HSE06-D3(BJ) single point of a molecule in our DFT code, with a search for lower electronic states, 2 runs (3 to 7 atoms): 9 to 17 s each on one H200.", "ωB97M-V single point of a molecule in our DFT code, with a search for lower electronic states, 2 runs (3 to 7 atoms): 15 to 19 s each on one H200.", "r²SCAN+rVV10 single point of the bulk crystal in our DFT code, with a search for lower electronic states (3 atoms): 8 s on 16 vCPUs (AMD EPYC).", "rev-vdW-DF2 single point of the bulk crystal in our DFT code, with a search for lower electronic states (3 atoms): 7 s on 16 vCPUs (AMD EPYC).", "RPBE single point of the bulk crystal in our DFT code, with a search for lower electronic states (3 atoms): 7 s on 16 vCPUs (AMD EPYC).", "HSE06-D3(BJ) single point of the bulk crystal in our DFT code, with a search for lower electronic states (3 atoms): 12 s on one H100."]}